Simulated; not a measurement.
{"material": "amorphous Ba₀.₆Si₀.₄O₁.₄ on Ge₇Sn", "family": "amorphous insulators on silicon, germanium and other cubic channels", "design": {"channel": "Ge7Sn", "host": "Ba", "guest": "Si", "share": 0.4, "nitrogen": 0}, "what": "one cell of amorphous Ba₀.₆Si₀.₄O₁.₄", "formula": "Ba25O59Si17", "method": "Quenched from the melt with the learned potential PET-MAD, which also gave the vibrations, and relaxed with its cell in r²SCAN (our DFT code). The gap with vibrations is from one snapshot, so its difference from the gap at rest is noisy. A gap is at Γ. It passes over one filled level for every 20 anions, and up to as many empty ones that are spread over fewer than ten atoms. The optical permittivity is from r²SCAN in VASP.", "check_against_measurements": {"summary": "This method failed its check, against internal photoemission from one group on 12 channels and photoemission from seven groups on silicon. Between channels, a change in the insulator's conduction edge over the channel's valence edge was 0.68 eV off (root mean square), where 0.5 was allowed and predicting no change gives 0.70. A change of insulator was 0.69 eV off for electrons, against 0.64, and 0.87 for holes, against 0.92. Without silica, both were about twice as far off as predicting no change. Against internal photoemission, the conduction edges of insulators other than silica lay 0.5 eV too low on silicon, on average, and 0.5 eV too high on germanium. Barriers for holes were 0.7 eV too high on average, and Al₂O₃'s and HfO₂'s on silicon 0.9 to 2.3 eV too high. Nine of the alloy channels weren't compared, SiGe among them. The channel's gap, which the barrier for electrons subtracts, is unchecked, as are the density, the permittivity and the bonds.", "properties": {}}, "caveats": ["By our own rule, a cell is partly crystallised if its cations' strongest Bragg peak is over half a perfect crystal's. Glassy ones have 0.15 to 0.4 of it, and some lie between.", "The hybrid's gaps of these glasses can miss those of real films by about 2 eV either way. Silica's is 9.9 eV against a measured 8.9 (Afanas'ev and Stesmans, 2000)."], "quench_ps": 13.8, "partly_crystallised": false, "density_g_cm3": 4.429, "optical_permittivity_zz": 2.899, "gap_ev": {"r2scan": 3.532, "hse06": 4.365, "dielectric_dependent_pbe0": 5.869, "dielectric_dependent_pbe0_with_vibrations": 5.762}, "cations": {"Ba": {"anions_around": 6.32, "median_bond_angstrom": 2.771}, "Si": {"anions_around": 4.0, "median_bond_angstrom": 1.629}}, "largest_force_left_ev_angstrom": 0.038, "structure_from_learned_potential": {"lattice_angstrom": [[12.268, 0.0, 0.0], [0.0, 12.268, 0.0], [0.0, 0.0, 12.268]], "sites_fractional": [["Ba", 0.9442, 0.2263, 0.617], ["Si", 0.6794, 0.1387, 0.2865], ["Ba", 0.3233, 0.6521, 0.3553], ["O", 0.2382, 0.4692, 0.8909], ["Si", 0.1299, 0.2269, 0.383], ["O", 0.4297, 0.2106, 0.6414], ["O", 0.9558, 0.5278, 0.5274], ["Ba", 0.0982, 0.6801, 0.8829], ["O", 0.7737, 0.6891, 0.7792], ["Si", 0.414, 0.477, 0.5345], ["O", 0.8092, 0.1732, 0.2626], ["Ba", 0.485, 0.1009, 0.8652], ["O", 0.7882, 0.5006, 0.8817], ["O", 0.4819, 0.3352, 0.2135], ["O", 0.1822, 0.6959, 0.5019], ["Ba", 0.3056, 0.4292, 0.1141], ["O", 0.4673, 0.231, 0.0276], ["Ba", 0.9427, 0.3823, 0.9713], ["Ba", 0.6163, 0.3807, 0.9687], ["Ba", 0.7011, 0.7634, 0.3217], ["Si", 0.2374, 0.9118, 0.8916], ["Si", 0.7867, 0.1813, 0.8659], ["O", 0.4046, 0.1346, 0.218], ["O", 0.2648, 0.7983, 0.9474], ["O", 0.1042, 0.3033, 0.488], ["O", 0.0062, 0.1915, 0.3312], ["O", 0.1994, 0.1196, 0.4145], ["Si", 0.8267, 0.4978, 0.5305], ["Ba", 0.2124, 0.1177, 0.1489], ["O", 0.5217, 0.4071, 0.5047], ["Si", 0.9541, 0.7835, 0.2332], ["Ba", 0.9421, 0.7385, 0.5436], ["Ba", 0.7884, 0.6676, 0.0197], ["O", 0.9403, 0.8779, 0.7036], ["Si", 0.5602, 0.6052, 0.1423], ["O", 0.0142, 0.5851, 0.0475], ["Ba", 0.6083, 0.0165, 0.5075], ["Ba", 0.2662, 0.0699, 0.6045], ["O", 0.5208, 0.6059, 0.2696], ["Ba", 0.3953, 0.5758, 0.8035], ["O", 0.7132, 0.8379, 0.5128], ["O", 0.6656, 0.5233, 0.126], ["Ba", 0.6586, 0.2885, 0.6254], ["O", 0.8463, 0.0613, 0.8841], ["O", 0.3256, 0.9316, 0.789], ["O", 0.1372, 0.8617, 0.6253], ["O", 0.8074, 0.3746, 0.4911], ["Si", 0.207, 0.3408, 0.8739], ["Ba", 0.7396, 0.9366, 0.7545], ["O", 0.3065, 0.2774, 0.8034], ["O", 0.7672, 0.2373, 0.9845], ["O", 0.6731, 0.1649, 0.799], ["Si", 0.0584, 0.928, 0.7125], ["Si", 0.8291, 0.568, 0.7745], ["Si", 0.4887, 0.2146, 0.1558], ["O", 0.6901, 0.008, 0.3059], ["O", 0.0735, 0.0566, 0.6894], ["Ba", 0.886, 0.0201, 0.4163], ["Ba", 0.628, 0.6798, 0.6162], ["O", 0.9248, 0.345, 0.1933], ["O", 0.1646, 0.5763, 0.2101], ["O", 0.1888, 0.2835, 0.9926], ["O", 0.611, 0.7281, 0.1186], ["O", 0.6162, 0.1662, 0.1717], ["O", 0.9528, 0.6439, 0.2454], ["O", 0.6128, 0.951, 0.9394], ["O", 0.0984, 0.3251, 0.8003], ["Ba", 0.0482, 0.1245, 0.9024], ["O", 0.4951, 0.9572, 0.6692], ["Ba", 0.0267, 0.4513, 0.339], ["Ba", 0.6539, 0.4225, 0.3249], ["O", 0.5025, 0.3705, 0.7791], ["Ba", 0.3931, 0.2618, 0.3937], ["O", 0.7592, 0.5879, 0.4592], ["Ba", 0.1275, 0.4774, 0.6406], ["O", 0.2196, 0.6732, 0.7128], ["O", 0.9611, 0.5712, 0.7668], ["O", 0.78, 0.508, 0.6596], ["Si", 0.4154, 0.8634, 0.7106], ["O", 0.3465, 0.4143, 0.6401], ["O", 0.2405, 0.0198, 0.9637], ["Si", 0.9305, 0.217, 0.2167], ["O", 0.3405, 0.8226, 0.6043], ["O", 0.1124, 0.9038, 0.8354], ["O", 0.8739, 0.2577, 0.8017], ["O", 0.9781, 0.1424, 0.1202], ["Si", 0.0608, 0.6361, 0.1582], ["O", 0.0686, 0.7731, 0.1588], ["O", 0.6225, 0.2031, 0.3849], ["Ba", 0.7585, 0.0164, 0.071], ["O", 0.8518, 0.8236, 0.1627], ["O", 0.7849, 0.097, 0.5721], ["Ba", 0.4768, 0.8175, 0.9932], ["O", 0.1902, 0.2944, 0.2853], ["O", 0.4655, 0.5771, 0.0513], ["O", 0.3269, 0.4693, 0.435], ["Si", 0.2222, 0.7553, 0.6104], ["O", 0.4371, 0.599, 0.5748], ["O", 0.4749, 0.7672, 0.7751], ["Si", 0.4014, 0.3157, 0.7158], ["O", 0.9543, 0.8333, 0.353]]}, "structure_after_r2scan": {"lattice_angstrom": [[12.14, 0.197, -0.196], [0.197, 12.531, 0.014], [-0.196, 0.014, 11.971]], "sites_fractional": [["Ba", 0.9548, 0.2453, 0.6134], ["Si", 0.6915, 0.1518, 0.2877], ["Ba", 0.3193, 0.6613, 0.3563], ["O", 0.2377, 0.4499, 0.8776], ["Si", 0.1439, 0.2179, 0.39], ["O", 0.4428, 0.2193, 0.6366], ["O", 0.9602, 0.5195, 0.5288], ["Ba", 0.0531, 0.7107, 0.8699], ["O", 0.7942, 0.6808, 0.7871], ["Si", 0.4116, 0.4836, 0.5378], ["O", 0.8203, 0.1844, 0.2677], ["Ba", 0.4812, 0.1021, 0.8644], ["O", 0.7801, 0.4919, 0.8833], ["O", 0.4769, 0.3364, 0.2145], ["O", 0.1672, 0.6998, 0.4955], ["Ba", 0.3069, 0.4295, 0.1061], ["O", 0.4544, 0.2247, 0.032], ["Ba", 0.9556, 0.3864, 0.9652], ["Ba", 0.623, 0.3658, 0.9771], ["Ba", 0.7008, 0.7538, 0.3183], ["Si", 0.2344, 0.9056, 0.8877], ["Si", 0.7922, 0.1829, 0.8708], ["O", 0.4262, 0.1322, 0.2353], ["O", 0.2542, 0.7868, 0.9324], ["O", 0.1385, 0.2838, 0.507], ["O", 0.0125, 0.1963, 0.3509], ["O", 0.2165, 0.1087, 0.4075], ["Si", 0.8291, 0.4962, 0.5286], ["Ba", 0.2302, 0.1169, 0.1544], ["O", 0.5233, 0.4174, 0.5084], ["Si", 0.95, 0.7843, 0.2287], ["Ba", 0.9415, 0.7303, 0.5331], ["Ba", 0.7786, 0.6592, 0.019], ["O", 0.9368, 0.8722, 0.6977], ["Si", 0.5492, 0.6044, 0.1375], ["O", 0.0139, 0.5944, 0.0402], ["Ba", 0.5879, 0.0135, 0.4852], ["Ba", 0.2592, 0.0943, 0.6171], ["O", 0.5098, 0.6061, 0.2666], ["Ba", 0.3809, 0.5887, 0.8159], ["O", 0.6928, 0.8331, 0.5071], ["O", 0.6574, 0.5229, 0.1265], ["Ba", 0.6636, 0.2806, 0.626], ["O", 0.8491, 0.0614, 0.8826], ["O", 0.32, 0.9296, 0.785], ["O", 0.1317, 0.8706, 0.6151], ["O", 0.8082, 0.3762, 0.489], ["Si", 0.2105, 0.3242, 0.8663], ["Ba", 0.735, 0.9484, 0.7454], ["O", 0.3123, 0.2645, 0.7943], ["O", 0.7946, 0.2373, 0.9936], ["O", 0.6674, 0.1757, 0.8193], ["Si", 0.0494, 0.9339, 0.7004], ["Si", 0.8328, 0.555, 0.7797], ["Si", 0.4916, 0.2162, 0.1618], ["O", 0.7027, 0.0228, 0.3023], ["O", 0.0505, 0.0586, 0.67], ["Ba", 0.8889, 0.0225, 0.4358], ["Ba", 0.626, 0.6782, 0.6208], ["O", 0.9467, 0.3417, 0.1929], ["O", 0.1672, 0.576, 0.2101], ["O", 0.1938, 0.2724, 0.9888], ["O", 0.5988, 0.724, 0.1152], ["O", 0.6269, 0.1835, 0.1678], ["O", 0.9541, 0.6475, 0.245], ["O", 0.6122, 0.9543, 0.9419], ["O", 0.1008, 0.3037, 0.7888], ["Ba", 0.0473, 0.1198, 0.9106], ["O", 0.477, 0.961, 0.6554], ["Ba", 0.0492, 0.4488, 0.3409], ["Ba", 0.6486, 0.4262, 0.3272], ["O", 0.5033, 0.371, 0.791], ["Ba", 0.3975, 0.2698, 0.4041], ["O", 0.7618, 0.5888, 0.4557], ["Ba", 0.1344, 0.4798, 0.6538], ["O", 0.1956, 0.6816, 0.7129], ["O", 0.9661, 0.5401, 0.7832], ["O", 0.7819, 0.5077, 0.6585], ["Si", 0.4094, 0.8643, 0.7028], ["O", 0.3488, 0.4174, 0.6421], ["O", 0.2496, 0.0022, 0.9733], ["Si", 0.944, 0.2174, 0.2244], ["O", 0.333, 0.8115, 0.6008], ["O", 0.107, 0.9203, 0.8293], ["O", 0.8688, 0.2548, 0.7938], ["O", 0.9951, 0.1342, 0.1363], ["Si", 0.0618, 0.6394, 0.1562], ["O", 0.0686, 0.7737, 0.1606], ["O", 0.6311, 0.2123, 0.3876], ["Ba", 0.7646, 0.017, 0.0752], ["O", 0.8476, 0.8196, 0.1478], ["O", 0.7614, 0.0858, 0.5788], ["Ba", 0.4722, 0.831, 0.9921], ["O", 0.1951, 0.2889, 0.2908], ["O", 0.4549, 0.5772, 0.0414], ["O", 0.321, 0.4781, 0.4349], ["Si", 0.2098, 0.7587, 0.6063], ["O", 0.4308, 0.6019, 0.583], ["O", 0.4792, 0.7743, 0.7726], ["Si", 0.408, 0.3185, 0.7167], ["O", 0.9415, 0.8371, 0.3492]]}, "run_times": ["r²SCAN and HSE06 on the channel's crystal in our DFT code (8 atoms): 55 s on 16 vCPUs (Intel Xeon).", "melt, quench and vibrations of the glass with PET-MAD, 6 runs (101 atoms): 2,441 to 2,555 s each on 4 vCPUs (AMD EPYC).", "r²SCAN relaxation of the glass in our DFT code, 6 runs (101 atoms): 226 to 687 s each on 16 vCPUs (AMD EPYC, Intel Xeon).", "levels of the glass in our DFT code, once with HSE06 and twice with dielectric-dependent PBE0, 6 runs (101 atoms): 217 to 261 s each on 16 vCPUs (AMD EPYC).", "melt and quench of the insulator on the channel with PET-MAD, 10 runs (236 atoms): 516 to 1,487 s each on 16 vCPUs (AMD EPYC, Intel Xeon).", "r²SCAN relaxation of the stack in our DFT code, 10 runs (236 atoms): 444 to 977 s each on 16 vCPUs (AMD EPYC, Intel Xeon)."]}